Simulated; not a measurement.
{"formula": "Ca2Ge7O16", "space_group": "P-4b2", "property": "point defect", "of": {"defect": "Ge vacancy", "site": ["Ge", "2d", 0, 0.5, 0.5]}, "method": {"name": "r²SCAN supercell at one k-point, searched from several starting structures in PBEsol, corrected for its size, and set against HSE06's band edges, with the energies of the states that are stable or nearly so from a larger supercell of 200 atoms", "program": "VASP 6.6.1, with our DFT code for the band edges and the permittivity, and pydefect 0.10.1 for the correction", "known_error": "This sort of defect wasn't checked systematically, but donors' levels deeper than 0.1 eV were 0.4 eV from measured ones on average, and anion vacancies' 0.6 eV; formation energies were 0.5 eV off for Schottky and Frenkel pairs, nearly all in halides, and a like calculation of neutral oxygen vacancies was 0.8 eV off; those tests had no larger supercell."}, "notes": ["At a charge of −2 or above, the vacancy's holes can bond the anions around it in many ways. So further starting structures brought those anions together, or moved one towards the empty site. The most promising new structures, if any, were also relaxed in r²SCAN, and count where it finds them clearly lower. A still lower one isn't ruled out.", "The remaining notes are on the crystal's structure and ground state.", "The gap in r²SCAN is typically 20 to 30% too narrow, by our tests."], "structure": {"cell": {"a": 11.372, "c": 4.651}, "sites": [["Ca", "4g", 0.1648, 0.6648, 0], ["Ge", "2d", 0, 0.5, 0.5], ["Ge", "4g", 0.3664, 0.8664, 0], ["Ge", "8i", 0.0666, 0.1875, 0.4904], ["O", "8i", 0.001, 0.3833, 0.2519], ["O", "8i", 0.0279, 0.2806, 0.7759], ["O", "8i", 0.0678, 0.8598, 0.3387], ["O", "8i", 0.1698, 0.2343, 0.2311]], "relaxed_in": "r²SCAN", "starting_structure": "a measured one from the Crystallography Open Database"}, "values": {"host_band_gap_eV": 5.05, "stable_charges": [2, 1, 0, -2, -4], "further_charges_may_be_stable": true, "transition_levels": [{"charges": "+2/+1", "above_valence_band_eV": 0.98, "below_conduction_band_eV": 4.07}, {"charges": "+1/0", "above_valence_band_eV": 1.59, "below_conduction_band_eV": 3.47}, {"charges": "0/-2", "above_valence_band_eV": 3.06, "below_conduction_band_eV": 2.0}, {"charges": "-2/-4", "above_valence_band_eV": 3.89, "below_conduction_band_eV": 1.17}], "formation_energy_with_fermi_level_at_valence_band_top_eV": {"+2": 1.73, "+1": 2.71, "0": 4.3, "-1": 8.04, "-2": 10.42, "-4": 18.19}, "formation_energy_with_fermi_level_in_mid_gap_eV": 4.3, "growth_for_these_energies": {"favours_the_defect": "most", "chemical_potentials_from_elements_at_0_K_eV": {"Ge": -3.25}, "in_equilibrium_with": ["O₂ gas at 1000 K and 1 bar", "solid GeO₂ from the Materials Project"]}, "opposite_growth": {"chemical_potentials_from_elements_at_0_K_eV": {"Ge": 0.0}, "in_equilibrium_with": ["elemental Ge"], "adds_to_formation_energy_eV": 3.25}, "unpaired_electrons": {"+2": 0, "+1": 1, "0": 0, "-2": 0, "-4": 0}, "capture_of_a_carrier": {"charge_before": 1, "captures": "electron", "zero_phonon_line_eV": 3.47, "relaxation_energy_eV": 1.02, "mean_phonon_energy_meV": 96, "huang_rhys_factor": 10.7, "classical_barrier_to_nonradiative_capture_eV": 1.47, "emission_peak_if_radiative_eV": 2.45, "emission_width_at_300_K_eV": 0.75}}, "ground_state": {"method": "r²SCAN", "program": "our DFT code", "energy_above_hull_meV_per_atom": 2, "magnetic_order": "none"}, "notes_on_the_results": {"notes": ["Charges from +2 to −4 were calculated, in a supercell of 100 atoms whose images lie 9.3 Å apart. There, at one mean-value k-point, away from Γ, VASP relaxed 186 defect structures with PBEsol, and then, with r²SCAN, the best at each charge that the defect held. A relaxation stops, often at its first step in the second functional, once it is predicted to gain under 4 meV more in the first or 8 meV in the second, and that gain is counted. One that runs out of steps may have up to 50 meV left. The size correction (after Kumagai and Oba) uses a static permittivity of 9.4 to 9.6 by axis. Each of three sites of Ge had its own search through the charges. The numbers here are for the site Ge1, on which the defect costs least in r²SCAN, to within 0.1 eV, in mid-gap.", "Aligned by the mean electrostatic potential, HSE06's valence-band top lies 0.85 eV below r²SCAN's, and its conduction-band bottom 0.35 eV above r²SCAN's, whose gap is 3.86 eV with the supercell's settings. Unless it is said below, a deep level stays put while those edges move, so its depth changes by that edge's shift.", "With r²SCAN, VASP also relaxed the states that are stable or nearly so in a larger supercell, of 200 atoms whose images lie 14.7 Å apart, and corrected them likewise. That changed their energies by 0.00 eV at +2, 0.00 eV at +1, −0.06 eV at 0, +0.07 eV at −1, +0.10 eV at −2, +0.26 eV at −3, +0.25 eV at −3 with the hole trapped and +0.34 eV at −4. The results include those changes, while the structures, the relaxation that follows a capture and any other state's energy are the first cell's. Counting from the valence-band top, the first cell alone gave (+2/+1) at 0.99 eV; (+1/0) at 1.64 eV; (0/−2) at 2.98 eV; (−2/−4) at 3.77 eV. A still larger cell might move (−2/−4) by up to as much again, either way.", "The level (0/−2) takes more than one electron at once (negative U), and there the charge −1 lies 0.68 eV higher. The level (−2/−4) takes more than one electron at once (negative U), and there the charge −3 lies 0.41 eV higher with its hole self-trapped (and its self-interaction taken out).", "At a charge of −4, its 4 nearest O (at first 1.76 Å away) move about 0.15 Å outwards. At a charge of −2, its 4 nearest O (at first 1.76 Å away) move by up to 0.1 Å outwards and 0.1 Å inwards, and two O have formed a bond of 1.44 Å. At a charge of 0, its 4 nearest O (at first 1.76 Å away) move about 0.25 Å inwards, and 4 atoms have between them formed 2 O–O bonds of 1.44 Å. At a charge of +1, with one unpaired electron and 93% of the atoms' spin on four O, its 4 nearest O (at first 1.76 Å away) move about 0.25 Å inwards, and 4 atoms have between them formed 2 O–O bonds of 1.38 Å. At a charge of +2, one O atom nearby moves 1.1 Å towards the site, and then has 2 O at 1.39 to 1.49 Å, while one other O atom moves 1.1 Å towards the site, and 4 atoms have between them formed 3 O–O bonds of 1.38 to 1.49 Å.", "These energies put the crystal 2 meV per atom above its competing phases of other formulas, which is within the functional's error, so it is taken as level with them, which narrows the chemical potentials' range or fixes them.", "At a charge of +1 the defect can capture an electron from the conduction-band bottom, which frees 3.47 eV. The atoms then move, by 1.8 amu^½ Å in mass-weighted distance, and give 1.02 eV to phonons, so the emission peaks at 2.45 eV. Of that relaxation, 0.36 eV is the correction for the cell's size, mostly for the ions' polarisation beyond it. The motion and its forces are only those within the cell. By the forces that set off that motion, the phonons' mean energy is 96 meV, and so the Huang–Rhys factor is 11. That makes the band 0.74 eV wide at half its height in the cold, and 0.75 eV at 300 K. The two states' parabolas cross 1.5 eV up, which is the classical barrier to capture without light. Any error in HSE06's gap passes into these energies. Stiff modes rule the phonons' mean energy, so the Huang–Rhys factor is a lower bound. In our tests in GaN, this method's emission peaks were 0.15 to 0.9 eV too low.", "The levels on the other sites are only for information, and are from r²SCAN's energies in the first supercell, counted from HSE06's valence-band top. On Ge2 it costs 1.89 eV more in mid-gap, and has (+2/+1) at 1.00 eV; (+1/0) at 1.22 eV; (0/−2) at 2.65 eV; (−2/−3) unsettled at 3.15 eV; (−3/−4) at 3.97 eV. On Ge3 it costs 2.50 eV more in mid-gap, and has (+4/+3) at 0.09 eV; (+3/+2) at 1.11 eV; (+2/+1) at 1.98 eV; (+1/0) at 2.26 eV; (0/−2) at 2.67 eV; (−2/−4) at 3.32 eV. Another site is within 0.1 eV of the cheapest somewhere in the gap, and its donor, acceptor and deepest levels may differ from the reported site's by over 0.25 eV, so the real crystal may have both sites' levels.", "With the Fermi level at the valence-band top, the formation energy is 14.71 eV at a charge of −3. By these runs that charge is never stable.", "O₂ is taken as no richer than at 1000 K and 1 bar, and all else is at 0 K. With the Fermi level less than 0.51 eV below the conduction-band bottom its energy is below zero, so it would form until it had pushed the Fermi level back.", "The size correction reaches 3.2 eV in the first supercell, so the energy at a charge of −4 is less sure. By this method, the last hole at a charge of +2 is bound hardly more deeply, if at all, than one that traps itself in the perfect crystal, which gains 0.89 eV with its self-interaction avoided. So it may belong or pass to the host, and that charge may not be stable. Only the nearest neighbours are listed, so longer bonds may be left out. An element's sites are numbered in the order in which the structure lists them. HSE06 often makes so wide a gap too narrow, by a few tenths of an eV or, in the widest, by over 2 eV, so levels may lie further from one edge or both than is given, and one just inside the true gap may be missed. The edges' error also passes into the formation energies of charged states, and of those with a shallow or localised carrier."]}, "run_times": {"this_property": ["Our DFT code, r²SCAN single point (50 atoms, 16 k-points): 20 s on 4 vCPUs (AMD EPYC).", "Our DFT code, HSE06 single point with band energies (50 atoms, 8 k-points, bands at 3 k-points): 2.9 min on 16 vCPUs (AMD EPYC).", "Our DFT code, r²SCAN single point with band energies (50 atoms, 32 k-points, bands at 4 k-points): 15 s on 16 vCPUs (AMD EPYC).", "Our DFT code, r²SCAN DFPT Γ-point phonons, permittivity and Born charges with their ground state (50 atoms, 16 k-points, further k-points of its own for the field's response): 3.5 min on 16 vCPUs (AMD EPYC).", "pydefect, finite-size charge corrections, 187 runs: 2 to 14 s each on 4 vCPUs, summing to 10 min.", "Its runs, timed or not, include those on the perfect crystal, and any on an element, but not those behind its hull of competing phases."]}}